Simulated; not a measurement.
{"formula": "LiFePO4", "space_group": "Pnma", "property": "relaxed structure and ground state", "method": {"name": "vdW-DF2", "program": "VASP 6.6.1", "in_general": "The crystal is relaxed with density functional theory in VASP, a plane-wave PAW code, using vdW-DF2, a nonlocal van der Waals functional, with spin. DFT starts from a learned potential's guess (PET-MAD or PET-OMat) where that lies near the starting structure, and from the starting structure too where the guess goes far. A few collinear magnetic orders are tried wherever a moment survives, and the relaxation keeps the starting symmetry unless such an order lowers it. All this is at 0 K, for perfectly ordered crystals, without zero-point energy, spin–orbit coupling or a Hubbard U. VASP gives the energies, forces and stresses, and our own optimiser moves the atoms and the cell, with the stress corrected for the finite cutoff.", "caveats": ["This functional's exchange is a GGA's, which makes a magnetic insulator's gap far too narrow, or closes it. In our test rev-vdW-DF2 gave NiCl₂ 1.0 eV, where HSE06 gave 4.2."]}, "notes": ["This functional's exchange is a GGA's, which makes a magnetic insulator's gap far too narrow, or closes it. In our test rev-vdW-DF2 gave NiCl₂ 1.0 eV, where HSE06 gave 4.2."], "values": {"volume_Å3_per_atom": 11.0, "density_g_per_cm3": 3.4, "formation_energy_eV_per_atom": -2.126, "band_gap_eV": 0.65, "least_direct_gap_eV": 0.65, "magnetic_order": "antiferromagnetic", "net_spin_moment_μB_per_formula_unit": 0.0, "largest_atomic_spin_moment_μB": 3.31}, "structure": {"cell": {"a": 10.574, "b": 6.097, "c": 4.779}, "sites": [["Li", "4a", 0, 0, 0], ["Fe", "4c", 0.2155, 0.25, 0.4745], ["P", "4c", 0.4047, 0.25, 0.9218], ["O", "4c", 0.0405, 0.25, 0.7101], ["O", "4c", 0.4054, 0.25, 0.2448], ["O", "8d", 0.1665, 0.5457, 0.2894]], "relaxed_in": "vdW-DF2", "starting_structure": "a measured one from the Crystallography Open Database", "before_relaxation": {"space_group": "Pnma", "cell": {"a": 10.336, "b": 6.006, "c": 4.693}, "sites": [["Li", "4a", 0, 0, 0], ["Fe", "4c", 0.2178, 0.25, 0.4749], ["P", "4c", 0.4051, 0.25, 0.9184], ["O", "4c", 0.0426, 0.25, 0.7055], ["O", "4c", 0.4029, 0.25, 0.2431], ["O", "8d", 0.1657, 0.5468, 0.285]]}}, "measured": ["Measured at 293 K: a = 10.336 Å, b = 6.006 Å and c = 4.693 Å (Janssen et al., Chemistry of Materials, 2013; COD 4001845). The relaxed volume is 5.8% larger. In the measured cell, the relaxed fractional coordinates put every atom within 0.04 Å of its measured place."], "notes_on_the_results": {"notes": ["Relaxed LiFePO₄: space group Pnma, 28 atoms in the primitive cell, 11.00 Å³ per atom, 3.40 g/cm³", "Neighbours: Li has 6 O (2 at 2.10, 2 at 2.19 and 2 at 2.26 Å) [LiO₆ octahedron, angles 70 to 110°]. Fe has 6 O at 2.07 to 2.32 Å [FeO₆ octahedron, uneven bonds, angles 65 to 121°]. P has 4 O (1 at 1.54, 1 at 1.57 and 2 at 1.59 Å). O1 has 1 P at 1.57 Å, 2 Li at 2.10 Å and 1 Fe at 2.17 Å. O2 has 1 P at 1.54 Å, 2 Li at 2.19 Å and 1 Fe at 2.29 Å. O3 has 1 P at 1.59 Å, 2 Fe at 2.07 and 2.32 Å and 1 Li at 2.26 Å. The shortest Li–Li distance is 3.05 Å, Li–Fe 3.37 Å and Fe–Fe 3.94 Å.", "Formation energy: −2.126 eV per atom, from bcc Li (space group Im-3m), ferromagnetic bcc Fe (space group Im-3m), black P (space group Cmce; measured enthalpies usually start from red P or else from white P, which lies higher) and O₂ molecules.", "Magnetism: antiferromagnetic, with no net moment. Spins are opposed in all of the Fe–Fe pairs at 3.94 Å and in none at 4.78 Å. The spins form alternating (010) layers, 3.0 Å apart. The moments within atomic spheres, whose radii are about 0.4 of each atom's shortest bond and so grow with it, are Fe ±3.31, O1 ±0.03 μB.", "This is the lowest state found from 15 collinear starts. On the structure relaxed from parallel spins, rougher runs with fewer k-points give the states these energies in meV per Fe, by the share of Fe–Fe pairs that are opposed: this order (all at 3.94 Å, all at 5.50 Å and none at 5.71 Å), −29; half at 3.94 Å, half at 5.50 Å and half at 5.71 Å, −26; half at 3.94 Å, half at 5.50 Å and none at 5.71 Å, −25; half at 3.94 Å, half at 5.50 Å and all at 5.71 Å, −25; parallel, 0. With each relaxed and with the full k-points, this state lies 30 meV per Fe below parallel spins. The list leaves out further states, from −23 up.", "Band gap (vdW-DF2): 0.65 eV, direct, at the zone-boundary point k = (0, 0.5, 0.5). Here k is in the reciprocal axes of the conventional cell."]}, "run_times": {"this_calculation": ["The learned potential PET-OMat, first guess at the structure, which DFT may not use (28 atoms): 9 s on 4 vCPUs (Intel Xeon).", "VASP, vdW-DF2 single point, 20 runs: from 68 s (28 atoms, 36 k-points, light settings) to 13 min (56 atoms, 16 k-points, spin-polarised, light settings) on 32 vCPUs, summing to 2.1 h.", "The learned potential PET-OMat, finite-difference Hessian to precondition DFT's relaxation, 2 runs (28 atoms): 12 to 16 s each on 4 vCPUs.", "VASP, vdW-DF2 relaxation, 2 runs (28 atoms, spin-polarised): 18 min (105 k-points, 3 steps) and 18 min (36 k-points, 5 steps) on 32 vCPUs (AMD EPYC).", "VASP, vdW-DF2 single point with band energies (28 atoms, 105 k-points, bands at 125 k-points, spin-polarised): 27 min on 32 vCPUs (AMD EPYC).", "Together these used 100 vCPU-hours."]}}